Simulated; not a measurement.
{"formula": "V6O13", "space_group": "C2/m", "property": "orbital make-up of the electronic states", "method": {"name": "r²SCAN+U (U = 1 eV on V), with Löwdin's projections of the states", "program": "our DFT code", "known_error": "In our tests on eleven compounds of Cr to Ni, VASP's U, which acts on other orbitals than our DFT code's, gave the d states 1 to 9 points more of the valence edge, in one made the lowest empty state another band's, and moved the d states' centre up by up to 0.4 eV and the anion's p down by up to 0.6 in the five where those were compared, while another choice of orbitals often changes a share by 10 to 60% of itself."}, "notes": ["Our DFT code projects the states on free atoms' orbitals, made orthogonal by Löwdin's method, and our own script averages over energy, so counts and shares are approximate.", "A shell's centre is the mean energy of the middle 80% of its filled states, over all its element's atoms, and its marks are the means around their 10% and 90% points. Its count includes its share of the bonds, so a formally empty shell has one too.", "What a shell has below the lowest energy that is counted, as in the 2s bands of N, O and F, is left out, so its count can be short.", "Energies are from the Fermi level, and states are counted down to −12 eV. A shell may have gaps between its marks, so its centre is a mean and needn't be a level. Weight in a distant band can pull a mark far out, and the centre too.", "The U lowers the filled states of the shell that it acts on and raises the empty ones, so these figures depend on its size.", "Densities of states are of both spins, and are converged to about 5%, except beside narrow peaks and in dips. Those at the Fermi level are averaged over about 0.1 eV, so beside a steep edge they take in its tail.", "The rest of the states lies in shells that aren't named, such as most elements' outer s, or in no orbital, as between the atoms. Most metals' empty p shells aren't projected on, so their neighbours' counts and shares take in part of that weight.", "The remaining notes are on the crystal's structure and ground state.", "r²SCAN+U can choose the wrong magnetic order, or give one to a crystal that really has none.", "A U can give moments to a compound with one d electron that really has none, as it does the metal SrVO₃, and VO₂, whose ions really pair."], "caution": "The crystal's structure or ground state is in some doubt; see the notes after the results.", "structure": {"cell": {"a": 11.914, "b": 3.663, "c": 10.146, "beta": 100.83}, "sites": [["V", "4i", 0.0868, 0, 0.6385], ["V", "4i", 0.1474, 0, 0.0019], ["V", "4i", 0.2125, 0, 0.364], ["O", "2a", 0, 0, 0], ["O", "4i", 0.0607, 0, 0.4069], ["O", "4i", 0.1135, 0, 0.8033], ["O", "4i", 0.1772, 0, 0.1988], ["O", "4i", 0.2483, 0, 0.591], ["O", "4i", 0.3196, 0, 0.9991], ["O", "4i", 0.3806, 0, 0.3852]], "relaxed_in": "r²SCAN+U (U = 1 eV on V)", "starting_structure": "a calculated one from the Alexandria database"}, "values": {"filled_shells": {"V 3d": {"electrons_per_atom": 2.9, "centre_eV": -4.42, "lower_mark_eV": -6.5, "upper_mark_eV": -0.5}, "O 2p": {"electrons_per_atom": 4.8, "centre_eV": -4.35, "lower_mark_eV": -6.4, "upper_mark_eV": -2.4}}, "states_at_the_fermi_level_per_eV_per_atom": 0.1, "mean_states_per_eV_per_atom_in_ranges_from_the_fermi_level": {"−1.5 to 0 eV": 0.14, "−0.3 to 0 eV": 0.24, "0 to 0.3 eV": 0.078, "0 to 1.5 eV": 0.28}, "shares_at_the_fermi_level_percent": {"V 3d": 74, "O 2p": 24, "the rest": 2}, "states_at_the_fermi_level_per_eV_per_atom_of_its_element": {"V 3d": 0.24, "O 2p": 0.035}}, "ground_state": {"method": "r²SCAN+U", "program": "our DFT code", "energy_above_hull_meV_per_atom": 0, "magnetic_order": "ferromagnetic", "kind_of_order_is_decided_in_this_method": false}, "notes_on_the_results": {"notes": ["Within 1.5 eV of the Fermi level the density of states, per eV and atom and averaged over about 0.1 eV, is highest (0.83) at the upper end of that range. Unaveraged, it is under 0.002, as in a gap or a very light band, from about −1.72 to −1.22 eV.", "The remaining notes are on the crystal's structure and ground state.", "The crystal's relaxation began in space group P2_1/c with 38 atoms in the primitive cell, and ended within 0.03 Å of the higher symmetry of space group C2/m.", "The magnetic order is undecided, since the lowest states are too close to rank with confidence.", "The electrons with a U may settle in several states, and this is the lowest that a search found in this cell.", "The crystal comes out as a metal with its U, which suits insulators: a U favours moments, and an order of charges or orbitals that would open a gap can be missed."]}, "run_times": {"this_property": ["Our DFT code, r²SCAN+U single point with density of states (38 atoms, 120 k-points, 756-point k-mesh for the density of states, spin-polarised): 6.0 min on 16 vCPUs (AMD EPYC)."]}}